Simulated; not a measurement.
{"formula": "PbZn(SeO4)2", "space_group": "R-3", "property": "refractive index and optical absorption", "method": {"name": "r²SCAN by independent particles, moved to HSE06's gap, without excitons, local fields, phonons or spin–orbit coupling", "program": "dft", "known_error": "In our tests on 54 crystals with direct gaps over 1.2 eV, it missed the refractive index measured below the gap by 3% on average, while Abbe numbers were about a quarter too high, and absorption near the edge was often only half the measured."}, "notes": ["If p, d or f levels of Pb form a band edge, spin–orbit coupling mixes them, which can brighten a weak or forbidden transition, though not one that parity forbids.", "The onsets share the error of HSE06's gap. In our tests on 56 compounds of Tl, Pb or Bi, HSE06 without spin–orbit coupling missed the measured gap by 0.5 eV on average, and was usually too wide.", "Coordinates of k are in the reciprocal axes of the conventional cell.", "The remaining notes are on the crystal's structure and ground state.", "The gap in r²SCAN is typically 20 to 30% too narrow, by our tests.", "With spin–orbit coupling a gap in r²SCAN is usually too narrow, so it needn't be nearer the real one than the gap without."], "caution": "Some of these results are doubtful; see the notes after them.", "values": {"refractive_index_at_long_wavelengths": 1.93, "electronic_permittivity": 3.74, "refractive_index_at_589_nm": 1.97, "refractive_index_at_589_nm_by_polarisation": {"across c": 1.99, "along c": 1.93}, "birefringence_at_long_wavelengths": 0.054, "birefringence_at_589_nm": 0.058, "abbe_number": 38, "onset_of_direct_absorption_at_1_per_μm_eV": 5.58, "onset_above_band_gap_eV": 0.45, "onset_of_direct_absorption_at_10_per_μm_eV": 6.08, "direct_absorption_at_589_nm_per_μm": 0, "efficiency_of_an_ideal_solar_cell_0.5_μm_thick_by_direct_absorption_percent": 0.0}, "structure": {"cell": {"a": 4.966, "c": 21.829}, "sites": [["Pb", "3a", 0, 0, 0], ["Zn", "3b", 0, 0, 0.5], ["Se", "6c", 0, 0, 0.2449], ["O", "6c", 0, 0, 0.3207], ["O", "18f", 0.003, 0.3203, 0.2238]], "relaxed_in": "r²SCAN", "starting_structure": "a calculated one from the Alexandria database"}, "ground_state": {"method": "r²SCAN", "program": "dft", "energy_above_hull_meV_per_atom": 40, "magnetic_order": "none"}, "notes_on_the_results": {"notes": ["Every transition is moved up by 1.25 eV, which makes the least direct gap 5.33 eV, as in HSE06. The band gap in HSE06 is 5.13 eV, and without phonons nothing is absorbed between the two.", "The transition across r²SCAN's least direct gap, at the zone-boundary point k = (0, 0, 1.5), is forbidden or nearly so: its Kane energy 2|p|²/m is under 0.01 eV. The first transition at that point whose mean Kane energy is 1 eV or more lies 0.23 eV higher.", "The polarisations' onsets lie close together: their spread, from where one reaches 1 per μm to where all do, is 0.06 eV.", "Up to 12 eV, the mean ε₂, smoothed by 0.1 eV, has peaks of 5.6 at 6.8 eV, 5.3 at 7.8 eV and 4.6 at 11.0 eV.", "Spin–orbit coupling, which is left out, narrows the least direct gap by 0.31 eV, and may move the onsets by as much."]}, "run_times": {"this_property": ["HSE06 single point with band energies (12 atoms, 32 k-points, bands at 2 k-points): 18 s on 16 vCPUs (Intel Xeon).", "r²SCAN single point with independent-particle optics (12 atoms, 108 k-points, 88 bands, k·p interpolation between the k-points): 47 s on 4 vCPUs (Intel Xeon).", "r²SCAN single point with independent-particle optics (12 atoms, 108 k-points, 1 k-point for the optics, 21 empty bands): 16 s on 4 vCPUs (Intel Xeon).", "Together these used 9.0 vCPU-minutes."]}}